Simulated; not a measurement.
{"material": "amorphous Sc₀.₇Ga₀.₃O₁.₅ on InGaAs₂", "family": "amorphous insulators on silicon, germanium and other cubic channels", "design": {"channel": "InGaAs2", "host": "Sc", "guest": "Ga", "share": 0.3, "nitrogen": 0}, "what": "one periodic stack of amorphous Sc₀.₇Ga₀.₃O₁.₅ and InGaAs₂(001), with two interfaces", "formula": "Ga42In24Sc42As40O102", "method": "A stack is periodic, with two abrupt interfaces on InGaAs₂(001), and has no native oxide, interlayer, hydrogen or fixed charge. Both of the channel's faces end in Ga and In. The insulator has just enough extra anions to take the electrons of the faces' cut bonds. The channel is an unstrained, ordered cell of eight atoms, and not a random alloy. The insulator was melted and quenched between the faces by the learned potential PET-MAD, with every mass set to 25 u, under restraints that keep the channel whole, its back bonds free of anions, the anions apart and the film unpolarised. Then r²SCAN relaxed it for up to about eight steps at one k-point, with the channel's inner planes held, and lined up the two sides by the potentials at their atoms. The insulator's edges are medians over 6 cells of the glass alone, which PET-MAD quenched and r²SCAN relaxed. They are from PBE0 with 1/ε∞ of exact exchange, in one snapshot of PET-MAD's zero-point and 300 K vibrations. The channel's edges are HSE06's at r²SCAN's lattice, with the valence edge raised as spin–orbit coupling raises r²SCAN's. The code is our DFT code, but for the channel's lattice and spin–orbit shift and the glass's ε∞, which are VASP's.", "check_against_measurements": {"summary": "This method failed its check, against internal photoemission from one group on 12 channels and photoemission from seven groups on silicon. Between channels, a change in the insulator's conduction edge over the channel's valence edge was 0.68 eV off (root mean square), where 0.5 was allowed and predicting no change gives 0.70. A change of insulator was 0.69 eV off for electrons, against 0.64, and 0.87 for holes, against 0.92. Without silica, both were about twice as far off as predicting no change. Against internal photoemission, the conduction edges of insulators other than silica lay 0.5 eV too low on silicon, on average, and 0.5 eV too high on germanium. Barriers for holes were 0.7 eV too high on average, and Al₂O₃'s and HfO₂'s on silicon 0.9 to 2.3 eV too high. Nine of the alloy channels weren't compared, SiGe among them. The channel's gap, which the barrier for electrons subtracts, is unchecked, as are the density, the permittivity and the bonds.", "properties": {}}, "caveats": ["The potential feels no long-range field, and it sets where the ions near the interface end up, and so the interface's dipole. Melting eight pairs again in r²SCAN moved their mean barriers by up to 0.7 eV, and the standard errors leave that out.", "A stack has a gap if r²SCAN gives it over 0.3 eV at its one k-point. The others are averaged in, and the mean is unsound if they are the majority.", "By our own rule, a cell is partly crystallised if its cations' strongest Bragg peak is over half a perfect crystal's. Glassy ones have 0.15 to 0.4 of it, and some lie between.", "The hybrid's gaps of these glasses can miss those of real films by about 2 eV either way. Silica's is 9.9 eV against a measured 8.9 (Afanas'ev and Stesmans, 2000)."], "this_stack": {"electron_barrier_ev": 2.085, "hole_barrier_ev": 3.108, "r2scan_gap_at_one_k_point_ev": 1.378}, "mean_of_all_stacks": {"electron_barrier_ev": 2.447, "hole_barrier_ev": 2.742, "percent_with_a_gap": 100.0}, "partly_crystallised": false, "strongest_bragg_peak_of_the_cations": 0.195, "mean_atom_of_the_channel_faces": {"bonds_to_insulator_anions": 2.25, "bonds_to_insulator_cations": 0.25, "bonds_along_the_face": 0.0, "share_with_under_four_bonds": 0.062}, "largest_force_left_ev_angstrom": 0.087, "quench_ps": 14.4, "structure_from_learned_potential": {"lattice_angstrom": [[11.782, 0.0, 0.0], [0.0, 11.782, 0.0], [0.0, 0.0, 32.925]], "sites_fractional": [["Ga", 0.9955, 0.9814, 0.4452], ["In", 0.2798, 0.2888, 0.4501], ["Ga", 0.022, 0.5271, 0.4361], ["In", 0.2512, 0.7251, 0.4601], ["Ga", 0.5029, 0.0178, 0.4427], ["In", 0.7438, 0.1961, 0.4685], ["Ga", 0.5087, 0.4897, 0.441], ["In", 0.7765, 0.7825, 0.4493], ["As", 0.1232, 0.3761, 0.4015], ["As", 0.3821, 0.1398, 0.4013], ["As", 0.1248, 0.8604, 0.4049], ["As", 0.3906, 0.6318, 0.4041], ["As", 0.6291, 0.351, 0.406], ["As", 0.8855, 0.128, 0.4088], ["As", 0.6163, 0.8782, 0.4036], ["As", 0.8798, 0.6376, 0.4], ["Ga", 0.0008, 0.2504, 0.3591], ["In", 0.2478, 0.9986, 0.3596], ["Ga", 0.0057, 0.7552, 0.3566], ["In", 0.2575, 0.5077, 0.3579], ["Ga", 0.5056, 0.2546, 0.357], ["In", 0.7527, 0.0051, 0.3592], ["Ga", 0.5017, 0.752, 0.3581], ["In", 0.7433, 0.4934, 0.3594], ["As", 0.1151, 0.125, 0.3131], ["As", 0.385, 0.375, 0.3131], ["As", 0.1151, 0.625, 0.3131], ["As", 0.385, 0.875, 0.3131], ["As", 0.6151, 0.125, 0.3131], ["As", 0.885, 0.375, 0.3131], ["As", 0.6151, 0.625, 0.3131], ["As", 0.885, 0.875, 0.3131], ["Ga", 0.0, 0.0, 0.2684], ["In", 0.25, 0.25, 0.2684], ["Ga", 0.0, 0.5, 0.2684], ["In", 0.25, 0.75, 0.2684], ["Ga", 0.5, 0.0, 0.2684], ["In", 0.75, 0.25, 0.2684], ["Ga", 0.5, 0.5, 0.2684], ["In", 0.75, 0.75, 0.2684], ["As", 0.1151, 0.375, 0.2236], ["As", 0.385, 0.125, 0.2236], ["As", 0.1151, 0.875, 0.2236], ["As", 0.385, 0.625, 0.2236], ["As", 0.6151, 0.375, 0.2236], ["As", 0.885, 0.125, 0.2236], ["As", 0.6151, 0.875, 0.2236], ["As", 0.885, 0.625, 0.2236], ["Ga", 0.0, 0.25, 0.1789], ["In", 0.25, 0.0, 0.1789], ["Ga", 0.0, 0.75, 0.1789], ["In", 0.25, 0.5, 0.1789], ["Ga", 0.5, 0.25, 0.1789], ["In", 0.75, 0.0, 0.1789], ["Ga", 0.5, 0.75, 0.1789], ["In", 0.75, 0.5, 0.1789], ["As", 0.1151, 0.125, 0.1342], ["As", 0.385, 0.375, 0.1342], ["As", 0.1151, 0.625, 0.1342], ["As", 0.385, 0.875, 0.1342], ["As", 0.6151, 0.125, 0.1342], ["As", 0.885, 0.375, 0.1342], ["As", 0.6151, 0.625, 0.1342], ["As", 0.885, 0.875, 0.1342], ["Ga", 0.9992, 0.9978, 0.0898], ["In", 0.2518, 0.2514, 0.086], ["Ga", 0.0093, 0.4946, 0.0901], ["In", 0.2551, 0.7472, 0.0879], ["Ga", 0.496, 0.0037, 0.0868], ["In", 0.7627, 0.2373, 0.0895], ["Ga", 0.5018, 0.4999, 0.0903], ["In", 0.7522, 0.7502, 0.0861], ["As", 0.1361, 0.3992, 0.0413], ["As", 0.3775, 0.1238, 0.0363], ["As", 0.1144, 0.8745, 0.0434], ["As", 0.3949, 0.6246, 0.0431], ["As", 0.6349, 0.3813, 0.0492], ["As", 0.8933, 0.1137, 0.0411], ["As", 0.621, 0.8893, 0.0425], ["As", 0.9036, 0.6183, 0.0434], ["Ga", 0.0211, 0.2577, 0.0068], ["In", 0.189, 0.019, 0.988], ["Ga", 0.0274, 0.7315, 0.996], ["In", 0.2635, 0.5494, 0.984], ["Ga", 0.5246, 0.2574, 0.0067], ["In", 0.7299, 0.021, 0.9878], ["Ga", 0.5098, 0.7587, 0.0001], ["In", 0.8054, 0.4565, 0.0025], ["Sc", 0.6202, 0.6515, 0.8457], ["Ga", 0.6708, 0.0838, 0.7878], ["Sc", 0.8238, 0.7994, 0.6682], ["Sc", 0.2152, 0.5743, 0.7319], ["Ga", 0.1014, 0.7113, 0.6656], ["O", 0.9441, 0.1182, 0.6173], ["O", 0.6695, 0.0367, 0.8375], ["O", 0.5084, 0.3474, 0.9588], ["O", 0.2431, 0.6627, 0.7826], ["Sc", 0.4758, 0.4661, 0.7093], ["O", 0.7605, 0.5839, 0.5402], ["O", 0.4766, 0.6264, 0.8069], ["O", 0.409, 0.9884, 0.4868], ["Sc", 0.0455, 0.8715, 0.5266], ["Ga", 0.397, 0.0285, 0.892], ["O", 0.917, 0.7721, 0.9589], ["O", 0.3732, 0.8778, 0.5981], ["O", 0.0956, 0.4351, 0.7306], ["Sc", 0.2745, 0.0121, 0.6053], ["Sc", 0.8883, 0.7626, 0.8484], ["O", 0.252, 0.4171, 0.939], ["O", 0.187, 0.4414, 0.5337], ["Ga", 0.62, 0.2097, 0.7208], ["O", 0.9662, 0.534, 0.5795], ["O", 0.2835, 0.6848, 0.8795], ["Sc", 0.2321, 0.4151, 0.6352], ["O", 0.239, 0.2916, 0.6796], ["Sc", 0.3544, 0.4889, 0.5266], ["O", 0.3032, 0.2319, 0.7904], ["Ga", 0.3803, 0.2294, 0.5823], ["O", 0.3905, 0.4878, 0.6554], ["Sc", 0.5408, 0.8537, 0.6061], ["Ga", 0.7751, 0.8376, 0.7717], ["O", 0.7018, 0.7938, 0.506], ["Sc", 0.5678, 0.2134, 0.9235], ["O", 0.6986, 0.1192, 0.6846], ["O", 0.1987, 0.2364, 0.5951], ["O", 0.9398, 0.4784, 0.482], ["O", 0.4108, 0.8149, 0.9636], ["O", 0.7314, 0.4963, 0.8259], ["Sc", 0.6634, 0.9267, 0.8824], ["Sc", 0.3808, 0.1759, 0.6841], ["Sc", 0.5187, 0.0686, 0.5326], ["Sc", 0.9159, 0.9301, 0.9288], ["O", 0.5433, 0.8012, 0.7351], ["O", 0.3624, 0.1856, 0.9125], ["Sc", 0.398, 0.7396, 0.7671], ["O", 0.8977, 0.887, 0.569], ["Sc", 0.3387, 0.6682, 0.6521], ["O", 0.6261, 0.5651, 0.4699], ["O", 0.4993, 0.7124, 0.6423], ["Sc", 0.6392, 0.361, 0.5631], ["O", 0.1291, 0.9601, 0.5731], ["Sc", 0.2731, 0.9465, 0.7031], ["O", 0.7205, 0.9702, 0.7519], ["Ga", 0.067, 0.3714, 0.8596], ["O", 0.1265, 0.6016, 0.4686], ["Sc", 0.3498, 0.7538, 0.5526], ["O", 0.9877, 0.7695, 0.6347], ["Ga", 0.8518, 0.1053, 0.6716], ["O", 0.0593, 0.7614, 0.8693], ["Sc", 0.0517, 0.5441, 0.5233], ["Sc", 0.7734, 0.4876, 0.4912], ["O", 0.8486, 0.9012, 0.8755], ["O", 0.7189, 0.3377, 0.5073], ["O", 0.3782, 0.6387, 0.7158], ["O", 0.2697, 0.1134, 0.7275], ["Ga", 0.4642, 0.5061, 0.6035], ["O", 0.9056, 0.3253, 0.9757], ["O", 0.0499, 0.3679, 0.6391], ["O", 0.9251, 0.3661, 0.8826], ["O", 0.6566, 0.8534, 0.6661], ["O", 0.5462, 0.0427, 0.9067], ["O", 0.232, 0.8017, 0.6693], ["O", 0.5233, 0.4993, 0.5475], ["Sc", 0.8589, 0.249, 0.9233], ["Ga", 0.9978, 0.4561, 0.7773], ["O", 0.8969, 0.8938, 0.4786], ["Sc", 0.3116, 0.5124, 0.8903], ["Sc", 0.881, 0.1901, 0.5649], ["O", 0.0896, 0.0086, 0.4887], ["O", 0.0708, 0.6836, 0.7195], ["Sc", 0.3682, 0.0692, 0.7784], ["O", 0.8581, 0.0868, 0.9407], ["Ga", 0.9235, 0.4045, 0.6047], ["O", 0.1684, 0.263, 0.8798], ["O", 0.3951, 0.4129, 0.4727], ["O", 0.5317, 0.0945, 0.7522], ["O", 0.9993, 0.6037, 0.7969], ["O", 0.614, 0.6683, 0.9728], ["O", 0.7736, 0.6729, 0.6282], ["Sc", 0.6072, 0.6525, 0.5238], ["O", 0.3172, 0.8974, 0.8982], ["O", 0.3312, 0.9041, 0.7599], ["Sc", 0.1717, 0.8018, 0.9137], ["O", 0.338, 0.6145, 0.5899], ["O", 0.2277, 0.8362, 0.5131], ["O", 0.5292, 0.2296, 0.5584], ["O", 0.1529, 0.5043, 0.8619], ["O", 0.2215, 0.2096, 0.5031], ["Ga", 0.7148, 0.5357, 0.6477], ["O", 0.1507, 0.6828, 0.9639], ["O", 0.3778, 0.0808, 0.8392], ["O", 0.6243, 0.567, 0.694], ["O", 0.0704, 0.3427, 0.8038], ["Ga", 0.2298, 0.2632, 0.9331], ["O", 0.4265, 0.9933, 0.6849], ["O", 0.9282, 0.8291, 0.7904], ["O", 0.81, 0.102, 0.5206], ["O", 0.6044, 0.0906, 0.4784], ["O", 0.6114, 0.4566, 0.6169], ["Sc", 0.1524, 0.6541, 0.8354], ["O", 0.1359, 0.1886, 0.97], ["Sc", 0.2513, 0.0233, 0.5079], ["O", 0.825, 0.7429, 0.7265], ["O", 0.3485, 0.0861, 0.5543], ["O", 0.5193, 0.7547, 0.5592], ["Ga", 0.431, 0.4757, 0.7978], ["O", 0.72, 0.7672, 0.8166], ["O", 0.3859, 0.1408, 0.6277], ["Sc", 0.0066, 0.9475, 0.6177], ["Sc", 0.3174, 0.2433, 0.8493], ["Ga", 0.4162, 0.7603, 0.9111], ["Ga", 0.9622, 0.712, 0.7562], ["Sc", 0.7171, 0.4077, 0.7783], ["Sc", 0.761, 0.7071, 0.9429], ["Sc", 0.561, 0.5161, 0.9461], ["O", 0.9967, 0.3013, 0.5525], ["Sc", 0.7629, 0.4691, 0.8857], ["O", 0.7946, 0.3174, 0.589], ["O", 0.1847, 0.5746, 0.6617], ["Sc", 0.8841, 0.681, 0.5774], ["O", 0.5531, 0.4321, 0.7648], ["O", 0.8907, 0.9553, 0.6674], ["O", 0.1564, 0.0308, 0.6525], ["O", 0.5928, 0.5253, 0.8885], ["O", 0.6218, 0.9691, 0.5655], ["O", 0.7316, 0.8891, 0.9418], ["Sc", 0.2146, 0.3017, 0.7473], ["O", 0.7057, 0.2314, 0.7678], ["O", 0.7522, 0.5163, 0.9467], ["O", 0.4041, 0.5895, 0.9356], ["O", 0.3641, 0.6457, 0.505], ["O", 0.3831, 0.4076, 0.8455], ["Sc", 0.9529, 0.3818, 0.6947], ["O", 0.3269, 0.4402, 0.7515], ["O", 0.7882, 0.6575, 0.8846], ["O", 0.5505, 0.782, 0.8811], ["O", 0.9559, 0.2115, 0.6909], ["Sc", 0.7697, 0.9361, 0.5314], ["Ga", 0.149, 0.2898, 0.5442], ["Sc", 0.0944, 0.1949, 0.6459], ["O", 0.8668, 0.429, 0.7476], ["O", 0.0956, 0.937, 0.9402], ["Sc", 0.5829, 0.9572, 0.7101], ["O", 0.6253, 0.161, 0.9772], ["O", 0.0113, 0.7072, 0.5356], ["O", 0.5061, 0.2917, 0.6977], ["Ga", 0.5789, 0.7177, 0.6899], ["O", 0.7078, 0.297, 0.9042], ["O", 0.8451, 0.4516, 0.6554], ["O", 0.3586, 0.3857, 0.5864]]}, "structure_after_r2scan": {"lattice_angstrom": [[11.782, 0.0, 0.0], [0.0, 11.782, 0.0], [0.0, 0.0, 32.925]], "sites_fractional": [["Ga", 0.9858, 0.9768, 0.4464], ["In", 0.271, 0.2799, 0.4497], ["Ga", 0.015, 0.5234, 0.4365], ["In", 0.2425, 0.7194, 0.4607], ["Ga", 0.4947, 0.0102, 0.4434], ["In", 0.7394, 0.1819, 0.4684], ["Ga", 0.4956, 0.484, 0.4387], ["In", 0.7731, 0.7677, 0.454], ["As", 0.1165, 0.3718, 0.4021], ["As", 0.3793, 0.1356, 0.4013], ["As", 0.1184, 0.8571, 0.4063], ["As", 0.3825, 0.6308, 0.4037], ["As", 0.624, 0.3477, 0.4062], ["As", 0.882, 0.1249, 0.4088], ["As", 0.6128, 0.8677, 0.4071], ["As", 0.8765, 0.6358, 0.4001], ["Ga", 0.9979, 0.2481, 0.3586], ["In", 0.2438, 0.9944, 0.3602], ["Ga", 0.0029, 0.7535, 0.3566], ["In", 0.2521, 0.5027, 0.3582], ["Ga", 0.5026, 0.2515, 0.3567], ["In", 0.7475, 0.9985, 0.3607], ["Ga", 0.4992, 0.7485, 0.3583], ["In", 0.74, 0.4904, 0.3596], ["As", 0.1151, 0.125, 0.3131], ["As", 0.385, 0.375, 0.3131], ["As", 0.1151, 0.625, 0.3131], ["As", 0.385, 0.875, 0.3131], ["As", 0.6151, 0.125, 0.3131], ["As", 0.885, 0.375, 0.3131], ["As", 0.6151, 0.625, 0.3131], ["As", 0.885, 0.875, 0.3131], ["Ga", 0.0, 0.0, 0.2684], ["In", 0.25, 0.25, 0.2684], ["Ga", 0.0, 0.5, 0.2684], ["In", 0.25, 0.75, 0.2684], ["Ga", 0.5, 0.0, 0.2684], ["In", 0.75, 0.25, 0.2684], ["Ga", 0.5, 0.5, 0.2684], ["In", 0.75, 0.75, 0.2684], ["As", 0.1151, 0.375, 0.2236], ["As", 0.385, 0.125, 0.2236], ["As", 0.1151, 0.875, 0.2236], ["As", 0.385, 0.625, 0.2236], ["As", 0.6151, 0.375, 0.2236], ["As", 0.885, 0.125, 0.2236], ["As", 0.6151, 0.875, 0.2236], ["As", 0.885, 0.625, 0.2236], ["Ga", 0.0, 0.25, 0.1789], ["In", 0.25, 0.0, 0.1789], ["Ga", 0.0, 0.75, 0.1789], ["In", 0.25, 0.5, 0.1789], ["Ga", 0.5, 0.25, 0.1789], ["In", 0.75, 0.0, 0.1789], ["Ga", 0.5, 0.75, 0.1789], ["In", 0.75, 0.5, 0.1789], ["As", 0.1151, 0.125, 0.1342], ["As", 0.385, 0.375, 0.1342], ["As", 0.1151, 0.625, 0.1342], ["As", 0.385, 0.875, 0.1342], ["As", 0.6151, 0.125, 0.1342], ["As", 0.885, 0.375, 0.1342], ["As", 0.6151, 0.625, 0.1342], ["As", 0.885, 0.875, 0.1342], ["Ga", 0.9985, 0.9979, 0.0896], ["In", 0.2509, 0.2513, 0.0858], ["Ga", 0.0071, 0.4956, 0.09], ["In", 0.2525, 0.7491, 0.0879], ["Ga", 0.4929, 0.0052, 0.0868], ["In", 0.7606, 0.2386, 0.0898], ["Ga", 0.4997, 0.5008, 0.0905], ["In", 0.7501, 0.7512, 0.0866], ["As", 0.1307, 0.3971, 0.0413], ["As", 0.3709, 0.1193, 0.0362], ["As", 0.1086, 0.8713, 0.0431], ["As", 0.3879, 0.6217, 0.0437], ["As", 0.6293, 0.3804, 0.0498], ["As", 0.8867, 0.1101, 0.0416], ["As", 0.6157, 0.8867, 0.0433], ["As", 0.8956, 0.6166, 0.0441], ["Ga", 0.0119, 0.2541, 0.0084], ["In", 0.1774, 0.013, 0.9866], ["Ga", 0.016, 0.7288, 0.9961], ["In", 0.253, 0.548, 0.9846], ["Ga", 0.5159, 0.2551, 0.0087], ["In", 0.7193, 0.0182, 0.9885], ["Ga", 0.5007, 0.7569, 0.0016], ["In", 0.7958, 0.4553, 0.003], ["Sc", 0.6059, 0.6445, 0.8469], ["Ga", 0.6543, 0.0769, 0.7887], ["Sc", 0.8158, 0.7964, 0.6655], ["Sc", 0.2025, 0.5655, 0.7325], ["Ga", 0.0928, 0.708, 0.6679], ["O", 0.9366, 0.1173, 0.6176], ["O", 0.6484, 0.0277, 0.8382], ["O", 0.4955, 0.3452, 0.961], ["O", 0.2301, 0.6551, 0.783], ["Sc", 0.4648, 0.4642, 0.7094], ["O", 0.7285, 0.5395, 0.54], ["O", 0.4611, 0.6208, 0.8079], ["O", 0.3994, 0.9832, 0.4875], ["Sc", 0.0372, 0.8647, 0.5283], ["Ga", 0.3823, 0.025, 0.8938], ["O", 0.9038, 0.7667, 0.9593], ["O", 0.3675, 0.8753, 0.5972], ["O", 0.0817, 0.4256, 0.7322], ["Sc", 0.2674, 0.0096, 0.6059], ["Sc", 0.8703, 0.756, 0.8479], ["O", 0.2408, 0.415, 0.9397], ["O", 0.1734, 0.4369, 0.5356], ["Ga", 0.6054, 0.205, 0.7224], ["O", 0.9406, 0.5317, 0.5764], ["O", 0.2651, 0.681, 0.8795], ["Sc", 0.2184, 0.4089, 0.6347], ["O", 0.2251, 0.2872, 0.6794], ["Sc", 0.3389, 0.4819, 0.5248], ["O", 0.2775, 0.2223, 0.7924], ["Ga", 0.3779, 0.2259, 0.5816], ["O", 0.3779, 0.4804, 0.6556], ["Sc", 0.5342, 0.8457, 0.6055], ["Ga", 0.7592, 0.829, 0.7705], ["O", 0.7266, 0.7562, 0.5171], ["Sc", 0.5527, 0.2105, 0.9256], ["O", 0.6854, 0.1165, 0.686], ["O", 0.1821, 0.2299, 0.5957], ["O", 0.925, 0.4775, 0.4811], ["O", 0.4015, 0.8148, 0.9656], ["O", 0.7176, 0.4863, 0.827], ["Sc", 0.6459, 0.9226, 0.8847], ["Sc", 0.3695, 0.1728, 0.6841], ["Sc", 0.5115, 0.0646, 0.5328], ["Sc", 0.9, 0.9239, 0.9285], ["O", 0.5285, 0.7974, 0.7349], ["O", 0.3468, 0.1816, 0.914], ["Sc", 0.384, 0.7336, 0.7674], ["O", 0.8937, 0.8923, 0.5698], ["Sc", 0.3284, 0.6612, 0.6532], ["O", 0.6124, 0.5601, 0.468], ["O", 0.4867, 0.7098, 0.6433], ["Sc", 0.6366, 0.3649, 0.5615], ["O", 0.1249, 0.9546, 0.5739], ["Sc", 0.2619, 0.9439, 0.7037], ["O", 0.7045, 0.9638, 0.7529], ["Ga", 0.049, 0.3674, 0.8617], ["O", 0.1204, 0.5933, 0.47], ["Sc", 0.3416, 0.7484, 0.5534], ["O", 0.9819, 0.7774, 0.6402], ["Ga", 0.8383, 0.105, 0.6719], ["O", 0.0411, 0.7556, 0.869], ["Sc", 0.0361, 0.5377, 0.5234], ["Sc", 0.7566, 0.4697, 0.4856], ["O", 0.8292, 0.8935, 0.8757], ["O", 0.7097, 0.3226, 0.506], ["O", 0.3673, 0.6284, 0.7169], ["O", 0.2597, 0.1111, 0.7277], ["Ga", 0.449, 0.4975, 0.6031], ["O", 0.8942, 0.3214, 0.9779], ["O", 0.0362, 0.3678, 0.6387], ["O", 0.909, 0.3628, 0.8862], ["O", 0.6458, 0.8496, 0.6662], ["O", 0.5312, 0.0393, 0.9093], ["O", 0.2253, 0.7953, 0.6717], ["O", 0.5039, 0.4893, 0.5469], ["Sc", 0.8434, 0.2449, 0.926], ["Ga", 0.9811, 0.4492, 0.7782], ["O", 0.8819, 0.8931, 0.4792], ["Sc", 0.2949, 0.51, 0.8905], ["Sc", 0.8717, 0.187, 0.5651], ["O", 0.0784, 0.0013, 0.4906], ["O", 0.0596, 0.6744, 0.721], ["Sc", 0.3521, 0.064, 0.7799], ["O", 0.8433, 0.0813, 0.9412], ["Ga", 0.9089, 0.4052, 0.6049], ["O", 0.1519, 0.2608, 0.882], ["O", 0.3832, 0.4078, 0.4714], ["O", 0.5162, 0.0893, 0.7531], ["O", 0.9838, 0.5977, 0.797], ["O", 0.6016, 0.6642, 0.9738], ["O", 0.7579, 0.6736, 0.6227], ["Sc", 0.5857, 0.6326, 0.5233], ["O", 0.303, 0.8933, 0.9006], ["O", 0.3177, 0.9001, 0.7606], ["Sc", 0.1548, 0.796, 0.9132], ["O", 0.3276, 0.6102, 0.591], ["O", 0.2175, 0.8276, 0.5144], ["O", 0.5244, 0.2267, 0.5582], ["O", 0.1355, 0.5002, 0.8632], ["O", 0.212, 0.2039, 0.5032], ["Ga", 0.7017, 0.5379, 0.6457], ["O", 0.1388, 0.6799, 0.9639], ["O", 0.3638, 0.0768, 0.8409], ["O", 0.6138, 0.5647, 0.6932], ["O", 0.0446, 0.3365, 0.8068], ["Ga", 0.2168, 0.2614, 0.9346], ["O", 0.4145, 0.9912, 0.6847], ["O", 0.9119, 0.8224, 0.7898], ["O", 0.803, 0.0948, 0.5216], ["O", 0.5988, 0.0791, 0.4789], ["O", 0.5984, 0.4561, 0.616], ["Sc", 0.1352, 0.6488, 0.8354], ["O", 0.1252, 0.1847, 0.9715], ["Sc", 0.2416, 0.0176, 0.509], ["O", 0.8128, 0.7394, 0.7244], ["O", 0.3411, 0.0842, 0.5544], ["O", 0.5119, 0.7458, 0.5588], ["Ga", 0.4157, 0.4705, 0.7981], ["O", 0.7064, 0.7527, 0.8145], ["O", 0.3767, 0.1409, 0.6276], ["Sc", 0.9982, 0.9456, 0.6186], ["Sc", 0.299, 0.2383, 0.8505], ["Ga", 0.4023, 0.7573, 0.9136], ["Ga", 0.9469, 0.7052, 0.7558], ["Sc", 0.7031, 0.4028, 0.7787], ["Sc", 0.747, 0.7022, 0.9433], ["Sc", 0.5468, 0.5128, 0.9473], ["O", 0.9849, 0.2977, 0.5506], ["Sc", 0.748, 0.4616, 0.8868], ["O", 0.7845, 0.3132, 0.5901], ["O", 0.1733, 0.5691, 0.6629], ["Sc", 0.8405, 0.6675, 0.5647], ["O", 0.5396, 0.4309, 0.7654], ["O", 0.8737, 0.956, 0.6664], ["O", 0.1493, 0.0283, 0.6533], ["O", 0.5777, 0.5187, 0.8894], ["O", 0.614, 0.96, 0.5642], ["O", 0.7175, 0.884, 0.943], ["Sc", 0.2023, 0.2932, 0.7463], ["O", 0.6888, 0.2263, 0.7698], ["O", 0.7387, 0.5128, 0.9476], ["O", 0.3895, 0.5897, 0.9359], ["O", 0.3602, 0.6404, 0.5052], ["O", 0.3651, 0.4025, 0.8455], ["Sc", 0.939, 0.3815, 0.6944], ["O", 0.3135, 0.4307, 0.7521], ["O", 0.7709, 0.652, 0.8846], ["O", 0.537, 0.7765, 0.8828], ["O", 0.9411, 0.2116, 0.691], ["Sc", 0.7663, 0.9305, 0.5325], ["Ga", 0.1375, 0.2836, 0.5443], ["Sc", 0.0831, 0.1919, 0.6459], ["O", 0.8514, 0.4258, 0.7473], ["O", 0.0786, 0.931, 0.9402], ["Sc", 0.5701, 0.9535, 0.71], ["O", 0.6162, 0.1599, 0.9787], ["O", 0.9845, 0.7019, 0.5322], ["O", 0.4932, 0.2884, 0.6993], ["Ga", 0.5698, 0.7156, 0.6902], ["O", 0.6928, 0.2923, 0.9061], ["O", 0.8323, 0.4555, 0.6551], ["O", 0.3442, 0.3784, 0.5864]]}, "definitions": "The barrier for holes is the channel's valence edge less the insulator's, and that for electrons is the insulator's conduction edge less the channel's. By our own rule, the glass's valence edge passes over one filled level for every 20 anions, which in oxides usually puts it 0.2 to 0.7 eV under the highest, and with nitrogen can put it further. Its conduction edge passes over up to as many empty levels that are spread over fewer than ten atoms.", "run_times": ["r²SCAN and HSE06 on the channel's crystal in our DFT code (8 atoms): 279 s on 16 vCPUs (AMD EPYC).", "melt, quench and vibrations of the glass with PET-MAD, 6 runs (110 atoms): 2,546 to 2,725 s each on 4 vCPUs (Intel Xeon).", "r²SCAN relaxation of the glass in our DFT code, 6 runs (110 atoms): 106 to 721 s each on 16 vCPUs (AMD EPYC, Intel Xeon).", "levels of the glass in our DFT code, once with HSE06 and twice with dielectric-dependent PBE0, 6 runs (110 atoms): 258 to 551 s each on 16 vCPUs (AMD EPYC, Intel Xeon).", "melt and quench of the insulator on the channel with PET-MAD, 10 runs (250 atoms): 1,109 to 1,660 s each on 16 vCPUs (AMD EPYC).", "r²SCAN relaxation of the stack in our DFT code, 10 runs (250 atoms): 222 to 806 s each on 16 vCPUs (AMD EPYC, Intel Xeon)."]}